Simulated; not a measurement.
{"formula": "Ba5Sr4In4", "space_group": "Cm", "property": "relaxed structure and formation energy", "method": {"name": "r²SCAN", "program": "dft", "known_error": "On alloys and other crystals with few anions or none in our tests, it missed measured formation enthalpies by 0.05 eV per atom and volumes by 1.5% on average. Its competing phases and elements may have used any of our builds. Put on one zero, their energies agreed within 0.13 meV per atom in nine of ten, but about one magnetic run in fifty ended in another state."}, "notes": ["A learned potential took the relaxation's first steps, and DFT finished it. No distortion of lower symmetry was looked for, except any that an order of spins or orbitals brings, so the crystal may be unstable against one.", "The hull is built from a list of measured and predicted phases of these elements, in the same method. Most of those were relaxed by a learned potential and then loosely by DFT, which in a few left the potential's cell as it was.", "The states at the Fermi level are averaged over about 0.1 eV.", "A label such as Ba1 counts that element's sites, in the structure's order.", "The crystal's structure is within 0.1 Å of space group C2/m.", "The formation energy is relative to bcc Ba, fcc Sr (ferromagnetic in r²SCAN, unlike the real metal; the moments lower that metal by about 8 meV per Sr atom) and tetragonal In."], "caution": "Some of these results are doubtful; see the notes after them.", "structure": {"cell": {"a": 19.017, "b": 5.812, "c": 13.841, "beta": 131.5}, "sites": [["Ba", "2a", 0, 0, 0], ["Ba", "2a", 0.0894, 0, 0.7739], ["Ba", "2a", 0.2971, 0, 0.3648], ["Ba", "2a", 0.3865, 0, 0.1396], ["Ba", "2a", 0.6921, 0, 0.0689], ["Sr", "2a", 0.0858, 0, 0.3658], ["Sr", "2a", 0.3021, 0, 0.775], ["Sr", "2a", 0.5676, 0, 0.5633], ["Sr", "2a", 0.8184, 0, 0.5751], ["In", "2a", 0.4573, 0, 0.7323], ["In", "2a", 0.6176, 0, 0.2507], ["In", "2a", 0.7685, 0, 0.8884], ["In", "2a", 0.9285, 0, 0.4047]], "relaxed_in": "r²SCAN", "before_relaxation": {"source": "a calculated one from the Alexandria database", "space_group": "I4/m", "cell": {"a": 14.095, "c": 5.78}, "sites": [["Ba", "2a", 0, 0, 0], ["Ba", "8h", 0.3095, 0.3852, 0], ["Sr", "8h", 0.1107, 0.6084, 0], ["In", "8h", 0.0859, 0.2463, 0]]}}, "values": {"formation_energy_eV_per_atom": -0.395, "energy_above_hull_meV_per_atom": 19, "cohesive_energy_eV_per_atom": 2.47, "band_gap_eV": 0.0, "states_at_fermi_level_per_eV_per_atom": 0.76, "unenhanced_sommerfeld_coefficient_mJ_per_K2_per_mol_of_atoms": 1.8, "density_g_per_cm3": 4.34, "volume_Å3_per_atom": 44.07, "magnetic_order": "antiferromagnetic", "kind_of_order_is_decided_in_this_method": true, "net_moment_μB_per_formula_unit": 0.0, "dimensions_of_bonding": 3, "is_polar": false, "nearest_neighbours_Å": {"Sr–In": 3.37, "Ba–In": 3.57}, "neighbours": {"Ba1 and Ba4": "5 In at 3.57 to 4.34 Å, 4 Sr at 4.10 to 4.43 Å and 4 Ba at 4.25 to 4.44 Å", "Ba2 and Ba3": "5 In at 3.63 to 3.93 Å, 4 Sr at 3.91 to 4.03 Å and 4 Ba at 4.29 to 4.44 Å", "Ba5": "4 In at 3.61 to 3.76 Å and 8 Ba (2 at 4.25, 2 at 4.28 and 4 at 4.29 Å) [cuboctahedron]", "Sr1 and Sr2": "3 In at 3.37 to 3.56 Å, 4 Ba at 4.03 to 4.16 Å and 5 Sr at 4.16 to 4.43 Å", "Sr3 and Sr4": "4 In (3 at 3.47 to 3.54 and 1 at 4.05 to 4.06 Å), 4 Ba (3 at 3.91 to 3.94 and 1 at 4.41 to 4.43 Å) and 4 Sr at 4.16 to 4.43 Å", "In1 and In4": "4 Sr (3 at 3.37 to 3.54 and 1 at 4.05 to 4.06 Å) and 6 Ba (4 at 3.63 to 3.84 and 2 at 4.32 to 4.34 Å)", "In2 and In3": "3 Sr at 3.47 to 3.56 Å and 6 Ba at 3.57 to 3.93 Å"}, "lowest_mixture_of_other_formulas": [{"formula": "Ba28In11", "space_group": "Imm2", "share_of_atoms": 0.454, "formation_energy_eV_per_atom": -0.395, "structure_is_by_analogy": true}, {"formula": "Sr28In11", "space_group": "Imm2", "share_of_atoms": 0.429, "formation_energy_eV_per_atom": -0.388, "structure_is_from": "the Materials Project"}, {"formula": "BaIn", "space_group": "Cmcm", "share_of_atoms": 0.118, "formation_energy_eV_per_atom": -0.579, "structure_is_from": "the Materials Project"}], "energy_above_that_mixture_meV_per_atom": 19}, "notes_on_the_results": {"notes": ["The crystal's relaxation began in space group I4/m with 13 atoms in the primitive cell, and didn't keep that symmetry.", "Another structure of this formula, one from Alexandria in space group I4/m, lies 4 meV per atom above the crystal, which counts as a tie, and has nearly the same volume.", "Only some starts reach its moments, and DFT often gives such a metal moments that the real one lacks, so this one's may not be real.", "Against the structure on which the magnetic orders were first compared, the lowest one's relaxation strains the crystal by up to 4.7% and shifts atoms by up to 0.25 Å."]}, "run_times": {"relaxation_and_ground_state": ["The learned potential PET-MAD, first guess at the structure, which DFT may not use (13 atoms): 11 s on 4 vCPUs (Intel Xeon).", "r²SCAN single point, 2 runs (13 atoms): 14 s (81 k-points, light settings) and 48 s (24 k-points, spin-polarised) on 4 vCPUs (AMD EPYC).", "r²SCAN single point, 11 runs (spin-polarised, light settings): from 9 s (13 atoms, 81 k-points) to 5.6 min (26 atoms, 48 k-points) on 16 vCPUs (AMD EPYC), summing to 11 min.", "r²SCAN relaxation, 6 runs: from 11 s (13 atoms, 81 k-points, 5 steps) to 20 min (26 atoms, 96 k-points, spin-polarised, 9 steps) on 16 vCPUs (AMD EPYC), summing to 23 min.", "r²SCAN single point with band energies (26 atoms, 96 k-points, bands at 154 k-points, spin-polarised): 9.9 min on 16 vCPUs (AMD EPYC).", "Together these used 12 vCPU-hours."]}}